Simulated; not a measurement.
{"formula": "Mg2GeS4", "space_group": "Pnma", "property": "point defect", "of": {"defect": "interstitial S"}, "method": {"name": "HSE06 supercell at one k-point, with the atoms held where r²SCAN left them after a search in PBEsol, and corrected for its size", "program": "VASP 6.6.1, with our DFT code for the band gap and the permittivities, and pydefect 0.10.1 for the correction", "known_error": "This sort of defect wasn't checked systematically, but donors' levels deeper than 0.1 eV were 0.3 eV from measured ones on average, and anion vacancies' 0.5 eV."}, "notes": ["Charges from +4 to −2 were calculated, in a supercell of 56 atoms whose images lie 9.6 Å apart. There, at one mean-value k-point, away from Γ, VASP relaxed 23 defect structures with PBEsol, and then, with r²SCAN, the best at each charge that the defect held. A relaxation stops, often at its first step in the second functional, once it is predicted to gain under 4 meV more in the first or 8 meV in the second, and that gain is counted. One that runs out of steps may have up to 50 meV left. The size correction (after Kumagai and Oba) uses a static permittivity of 8.8 to 10.0 by axis.", "Only its likeliest places were calculated, so a lower one may have been missed. Only the nearest neighbours are listed, so longer bonds may be left out.", "The remaining notes are on the crystal's structure and ground state.", "The gap in r²SCAN is typically 20 to 30% too narrow, by our tests."], "caution": "Some of these results are doubtful; see the notes after them.", "structure": {"cell": {"a": 12.83, "b": 7.463, "c": 6.024}, "sites": [["Mg", "4a", 0, 0, 0], ["Mg", "4c", 0.2307, 0.25, 0.4957], ["Ge", "4c", 0.4107, 0.25, 0.913], ["S", "4c", 0.0685, 0.25, 0.744], ["S", "4c", 0.4075, 0.25, 0.2763], ["S", "8d", 0.167, 0.5179, 0.2492]], "relaxed_in": "r²SCAN", "starting_structure": "a calculated one from the Materials Project"}, "values": {"host_band_gap_eV": 3.5, "stable_charges": [2, 0, -2], "transition_levels": [{"charges": "+2/0", "above_valence_band_eV": 0.76, "below_conduction_band_eV": 2.73}, {"charges": "0/-2", "above_valence_band_eV": 3.15, "below_conduction_band_eV": 0.35}]}, "ground_state": {"method": "r²SCAN", "program": "our DFT code", "energy_above_hull_meV_per_atom": 0, "magnetic_order": "none"}, "notes_on_the_results": {"notes": ["VASP then ran HSE06 on seven of the defect's structures and on the perfect cell, with the atoms held. Those are the states that were stable in r²SCAN or might become so, and the hybrid hasn't tested any other charge. The valence-band top is the perfect cell's highest level, moved by r²SCAN's step from its k-point to the true top, and the gap of 3.5 eV is HSE06's by our DFT code.", "As the Fermi level rises through the gap, the defect's charge goes from +2 to 0, then −2. (+2/0) lies 0.76 eV above the valence-band top and 2.73 eV below the conduction-band bottom. It takes more than one electron at once (negative U), and there the charge +1 lies 0.13 eV higher. (0/−2) lies 3.15 eV above the valence-band top and 0.35 eV below the conduction-band bottom. It takes more than one electron at once (negative U), and there the charge −1 lies 0.14 eV higher.", "Counting from the valence-band top, the study from r²SCAN's energies, in the same gap, has (+2/+1) at 0.76 eV; (+1/0) at 0.80 eV; (0/−2) at 3.13 eV.", "At a charge of −2, it has 1 Ge at 2.25 Å, 1 Mg at 2.51 Å and 2 S at 2.70 Å. At a charge of 0, it has 1 S at 2.02 Å and 1 Mg at 2.44 Å, and one S atom has moved 1.0 Å away from it. At a charge of +2, it has 2 S at 2.05 to 2.10 Å, and 2 S atoms have moved 0.7 to 0.8 Å off their sites.", "HSE06 often makes so wide a gap too narrow, by a few tenths of an eV or, in the widest, by over 2 eV, so levels may lie further from one edge or both than is given, and one just inside the true gap may be missed."]}, "run_times": {"this_property": ["Our DFT code, r²SCAN single point (28 atoms, 18 k-points): 12 s on 4 vCPUs (AMD EPYC).", "Our DFT code, HSE06 single point with band energies (28 atoms, 18 k-points, bands at 1 k-point): 98 s on 32 vCPUs (AMD EPYC).", "Our DFT code, r²SCAN single point with band energies (28 atoms, 32 k-points, bands at 4 k-points): 22 s on 4 vCPUs (AMD EPYC).", "Our DFT code, r²SCAN DFPT Γ-point phonons, permittivity and Born charges with their ground state (28 atoms, 36 k-points, further k-points of its own for the field's response): 2.9 min on 16 vCPUs (AMD EPYC).", "pydefect, finite-size charge corrections, 38 runs: 2 to 4 s each on 4 vCPUs, summing to 89 s.", "Its runs, timed or not, include those on the perfect crystal, and the semilocal search for the defect's structures."]}}